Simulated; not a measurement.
{"formula": "HfTiAu6", "space_group": "Pmm2", "property": "magnetic ground state among collinear orders", "method": {"name": "r²SCAN", "program": "dft", "known_error": "On metals with no moment on V to Ni or in an f shell in our tests, it told rightly whether a magnet has a net moment or is an antiferromagnet in 4 of 7, gave moments to 7 of 18 that have no magnetic order, and made weak magnets' moments several times too large. Its competing phases and elements may have used any of our builds. Put on one zero, their energies agreed within 0.13 meV per atom in nine of ten, but about one magnetic run in fifty ended in another state."}, "notes": ["The moments are spins alone, and a site's is that within a sphere whose radius is about 0.4 of its atom's shortest bond.", "The values with spin–orbit coupling rest on a further run, with no atom moved and the spins started along c. All the others leave it out."], "caution": "Some of these results are doubtful; see the notes after them.", "values": {"magnetic_order": "ferromagnetic", "kind_of_order_is_decided_in_this_method": false, "net_moment_μB_per_formula_unit": 0.39, "magnetisation_T": 0.033, "site_moments_μB": {"Ti": 0.37}, "spin_polarisation_at_fermi_level_percent": -10, "with_spin_orbit": {"sizes_of_spin_moments_μB": {"Ti": 0.33}, "net_spin_moment_μB_per_formula_unit": 0.36}, "without_it_on_the_same_k_points": {"sizes_of_spin_moments_μB": {"Ti": 0.36}, "net_spin_moment_μB_per_formula_unit": 0.39}, "list_of_orders": [{"order": "parallel spins", "energy_meV_per_magnetic_atom": 0}, {"order": "spins opposed in all of the Ti–Ti pairs at 4.77 Å, none at 4.88 Å and none at 5.99 Å", "energy_meV_per_magnetic_atom": 2.0}, {"order": "spins opposed in all of the Ti–Ti pairs at 4.77 Å, all at 4.88 Å and none at 5.99 Å", "energy_meV_per_magnetic_atom": 3.8}, {"order": "spins opposed in none of the Ti–Ti pairs at 4.77 Å, all at 4.88 Å and none at 5.99 Å", "energy_meV_per_magnetic_atom": 6.7}]}, "structure": {"cell": {"a": 4.773, "b": 5.991, "c": 4.884}, "sites": [["Hf", "1a", 0, 0, 0], ["Ti", "1d", 0.5, 0.5, 0.3224], ["Au", "1b", 0, 0.5, 0.0117], ["Au", "1c", 0.5, 0, 0.3212], ["Au", "2g", 0, 0.2553, 0.4982], ["Au", "2h", 0.5, 0.2549, 0.828]], "relaxed_in": "r²SCAN", "starting_structure": "a calculated one from the Open Quantum Materials Database"}, "ground_state": {"method": "r²SCAN", "program": "dft", "energy_above_hull_meV_per_atom": 26}, "notes_on_the_results": {"notes": ["By their coarse meshes of k-points, the list's energies can be several meV off.", "The polarisation is averaged over about 0.1 eV, and is negative since it favours the minority spin.", "The magnetic order is undecided, since the lowest states are too close to rank with confidence. One of them has opposed spins and no net moment, and the values are for another. DFT often gives a metal weak moments that the real one lacks, so this one's may not be real.", "This is the lowest state found from ten collinear starts. The list's distances and energies, per Ti, are from rougher runs with fewer k-points, on the structure relaxed from parallel spins. With the two compared states relaxed and with the full k-points, the best other state lies 2.3 meV per Ti higher. The list leaves out further states, from +10.3 up."]}}